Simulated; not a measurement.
{"step": "C2H2* → 2 CH*", "face": "C54-TiSi₂(131)", "about": "Part of a network of reactions for the thermal atomic layer deposition of TiSi2 on itself. The slab was cut from the crystal at rev-vdW-DF2's lattice (a = 4.805, b = 8.267, c = 8.541 Å), and is 7.5 Å thick, with its lowest 50% of atoms held and Si and Ti outermost. In rev-vdW-DF2 its surface energy is 10% above that of the lowest face that was tried, (111), at chemical potentials midway between those of the film's equilibria with its two neighbouring solids. In rev-vdW-DF2's tests of this slab with Cl, CO and an adatom, a finer k-mesh than the energies' moved an energy of adsorption by up to 0.01 eV (0.8%), a wider cell (where the site was the same) by 0.008 eV (0.5%), and more held layers by 0.01 eV (0.7%), where the percentages are of those energies' mean size. By rev-vdW-DF2's static energies this ending would take up more Si even at the film's Si-poor limit, so a lone fragment here binds to a face that would probably be partly covered. The film is taken to be this form of the crystal, though it may grow in another, or be amorphous.", "method": "Plane-wave PAW DFT in our DFT code. rev-vdW-DF2 made the structures and vibrations, from starts that learned potentials proposed, and r²SCAN+rVV10, optB88-vdW and RPBE are single points on those structures. optB88-vdW is close kin to rev-vdW-DF2, so their agreement shows little, and RPBE has no dispersion, so it binds large fragments too weakly. A star marks what is adsorbed. Each fragment is alone in its cell on a clean face, where a film that grows is crowded and rough. Energies are electronic, with no zero-point energy unless they say so. The slab is Ti24Si48, with its lowest 36 atoms held, in a cell of 1.11 nm² by 22.5 Å, with a dipole correction. Its k-mesh is 2×2 shifted for structures and 3×3 shifted for energies, which are extrapolated from a Gaussian smearing of 0.2 eV. Each energy had a search for lower electronic states. rev-vdW-DF2's also tested for a magnet, and the other methods have spin only where it found one. Wavenumbers are with the slab held still, so by the reduced mass the stretch of a bond to one of its atoms is too low, by up to about half where that atom is much the lighter. Reactants and products are each at their lowest found, and apart, from runs that aren't among those timed here. Free molecules and solids were relaxed in rev-vdW-DF2 too, in cells and meshes of their own, and each method has one cutoff for them and the slab. Atoms count as bonded within 1.22 times the sum of their covalent radii plus 0.1 Å, and hollows of different stacking aren't told apart.", "search": "The learned potential PET-MAD began 18 scans and 40 guesses with the bonds half made, and refined the lowest, which it also tried at 24 other places. Another learned potential climbed from 32 copies of the lowest tops. DFT tried 1 of the lowest paths, and a lower one may exist. Moves between sites and conformers are taken to be faster than the step. One calculator jumped between all these structures, which is the likely cause of any warning on its trajectory's energy.", "known_errors": ["Against 15 barriers of small molecules on Ru, Rh, Ir and NiAl, derived from measurements (three are those of functionals that match molecular beams, one of them RPBE), the mean absolute error was 0.41 eV (46% of the mean size) in rev-vdW-DF2, 0.50 (55%) in r²SCAN+rVV10, 0.35 (39%) in optB88-vdW and 0.16 (18%) in RPBE. On average rev-vdW-DF2 put the 7 from the gas 0.56 eV (77%) too low, the 5 splittings on the surface 0.29 eV (31%) too low and the 3 recombinations 0.28 eV (22%) too high. In rev-vdW-DF2, 29 differences between them of over 0.2 eV (0.87 on average) were 58% off, and 86% had the right sign. So rev-vdW-DF2 missed our pass mark (0.2 eV and 25%, with differences under 50% off and 85% right in sign). RPBE met it. Trends between faces are barely tested. No measured case had a halogen, a precursor or a large ligand, or was on Mo or a silicide.", "A random 162 steps were searched again on PET-MAD alone, about three times as hard and from another seed. In rev-vdW-DF2 its top was over 0.1 eV lower (about 14% of a typical barrier) in 24, and that much higher in 11. Only 10 of the lower ones were converged saddles that lead to the products, and those were at most 0.5 eV lower.", "As a test of the program alone, VASP made r²SCAN+rVV10 single points on the same structures for 1099 steps of smaller fragments without spin. Its barriers differed from our DFT code's by a mean 0.004 eV (0.6% of their mean size), and by at most 0.03."], "outcome": "The top is a saddle that was converged on DFT's forces, with a negative curvature along its mode. DFT relaxations from its two sides gave the structures before and after it. Those could stop at 0.05 eV/Å, so either may be a shelf and no true minimum.", "top_above_the_reactants_eV": {"rev-vdW-DF2": 1.14, "r²SCAN+rVV10": 1.14, "optB88-vdW": 1.13, "RPBE": 1.25, "range": "0.12 eV, 10% of their mean size (0.01 eV without RPBE)"}, "top_above_the_free_molecule_eV": {"rev-vdW-DF2": -1.75, "r²SCAN+rVV10": -1.97, "optB88-vdW": -1.71, "RPBE": -1.0, "range": "0.97 eV, 60% of their mean size (0.26 eV without RPBE)", "signs": "agree"}, "reaction_energy_eV": {"rev-vdW-DF2": -0.04, "r²SCAN+rVV10": -0.25, "optB88-vdW": -0.15, "RPBE": 0.13, "range": "0.38 eV, 267% of their mean size (0.21 eV without RPBE)", "signs": "differ, but only by RPBE's"}, "rates": {"about": "By transition-state theory, at kT/h over the highest in free energy of the top and the two sides, with no tunnelling, diffusion or count of equivalent paths. Where two fragments meet, a constant is per site, and is to be multiplied by both coverages. The adsorbate's atoms vibrate harmonically on a rigid slab, with imaginary modes and those under 50 cm⁻¹ raised to that, which understates the entropy of what is loosely bound.", "°C": [200, 300, 400], "forward": {"rev-vdW-DF2_zero_point_change_to_the_top_eV": -0.12, "rev-vdW-DF2_prefactor_over_the_top_at_300_°C_per_s": "9.9e+12", "log10_rate_constant_per_s": {"rev-vdW-DF2": [2.0, 4.0, 5.4], "r²SCAN+rVV10": [2.0, 4.0, 5.4], "optB88-vdW": [2.1, 4.0, 5.4], "RPBE": [0.9, 3.1, 4.6], "range": [1.2, 0.9, 0.8], "range_without_RPBE": [0.1, 0.0, 0.0]}}, "backward": {"rev-vdW-DF2_zero_point_change_to_the_top_eV": -0.04, "rev-vdW-DF2_prefactor_over_the_top_at_300_°C_per_s": "8.0e+12", "log10_rate_constant_per_s": {"rev-vdW-DF2": [0.7, 2.9, 4.4], "r²SCAN+rVV10": [-1.4, 1.1, 2.9], "optB88-vdW": [-0.4, 2.0, 3.6], "RPBE": [1.4, 3.4, 4.9], "range": [2.8, 2.3, 2.0], "range_without_RPBE": [2.1, 1.8, 1.5]}}, "from_the_gas": {"about": "Of an ideal gas that is trapped at every collision, and then either leaves or takes this step, on 15 sites a nm².", "collisions_per_site_and_s_at_10_Pa": [16000.0, 14000.0, 13000.0], "log10_chance_per_collision": {"rev-vdW-DF2": [0.0, 0.0, 0.0], "r²SCAN+rVV10": [0.0, 0.0, 0.0], "optB88-vdW": [0.0, 0.0, 0.0], "RPBE": [0.0, 0.0, 0.0], "range": [0.0, 0.0, 0.0], "range_without_RPBE": [0.0, 0.0, 0.0]}}}, "in_rev-vdW-DF2": {"apart": {"C2H2*": "C to 1 Si and 1 Ti (×2)", "CH*": "C to 2 Si and 2 Ti"}, "along_the_path": {"before": {"eV_against_the_top_on_the_structures_mesh": -0.62, "parting_C1–C3_Å": 1.54, "bonded": "C to 1 Si and 2 Ti; C to 2 Si and 1 Ti"}, "top": {"eV_against_the_top_on_the_structures_mesh": 0.0, "parting_C1–C3_Å": 2.2, "bonded": "C to 1 Si and 2 Ti; C to 2 Si and 2 Ti"}, "after": {"eV_against_the_top_on_the_structures_mesh": -0.63, "parting_C1–C3_Å": 3.12, "bonded": "C to 1 Si and 2 Ti; C to 2 Si and 2 Ti"}}, "at_the_top": {"bonds_to_the_slab_Å": {"C1–Si(s)": [1.89], "C1–Ti(s)": [2.13, 2.15], "C3–Si(s)": [1.86, 1.96], "C3–Ti(s)": [2.41, 2.47]}, "own_bonds_Å": {"C1–H2": 1.1, "C3–H4": 1.1}, "bader_charge_e": -2.7, "bader_charges_e": {"C1": -1.27, "H2": 0.05, "C3": -1.54, "H4": 0.05}, "work_function_eV": {"clean": 4.38, "with_it": 4.16}, "d_band_centre_of_the_bonded_atoms_when_clean_eV": 1.14, "largest_move_of_a_slab_atom_Å": 0.63, "wavenumbers_cm-1": "310i 270 388 477 524 569 644 724 763 913 2984 3020", "structure_Å": "C1 0.00 0.00 1.00; H2 -0.01 0.02 2.11; C3 1.16 1.82 0.60; H4 1.22 2.16 1.64; Ti(s) -0.36 -1.39 -0.56; Ti(s) -1.19 1.45 -0.05; Si(s) 1.70 -0.02 0.18; Si(s) 0.77 2.99 -0.80; Ti(s) 3.25 1.82 -0.61"}}, "notes": ["No barrier was sought between the gas and its adsorbed state."], "run_times": ["a search for a fragment's poses with the learned potential PET-MAD (76 atoms): 168 s on 16 vCPUs (AMD EPYC).", "a search for a step's saddles with the learned potential PET-MAD (76 atoms): 404 s on 16 vCPUs (Intel Xeon).", "rev-vdW-DF2 search for a saddle and its ends in our DFT code, with the learned potential PET-MAD choosing the steps (76 atoms): 218 s on 16 vCPUs (AMD EPYC).", "rev-vdW-DF2 relaxation of a slab in our DFT code (72 atoms): 31 s on 16 vCPUs (AMD EPYC).", "rev-vdW-DF2 single point on a slab in our DFT code, with a search for lower electronic states, 3 runs (72 to 76 atoms): 17 to 180 s each on 16 vCPUs (AMD EPYC, Intel Xeon).", "r²SCAN+rVV10 single point on a slab in our DFT code, with a search for lower electronic states, 2 runs (72 to 76 atoms): 97 to 98 s each on 16 vCPUs (AMD EPYC).", "optB88-vdW single point on a slab in our DFT code, with a search for lower electronic states, 2 runs (72 to 76 atoms): 35 to 41 s each on 16 vCPUs (AMD EPYC).", "RPBE single point on a slab in our DFT code, with a search for lower electronic states, 2 runs (72 to 76 atoms): 38 to 48 s each on 16 vCPUs (Intel Xeon).", "searches for saddles and their ends with a learned potential, and not DFT (76 atoms): 17 s on one shared H100.", "rev-vdW-DF2 force constants of an adsorbate by finite differences in our DFT code (76 atoms): 500 s on 16 vCPUs (Intel Xeon)."]}